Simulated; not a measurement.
{"formula": "MgNi2RhC", "space_group": "P4/mmm", "property": "magnetic ground state among collinear orders", "method": {"name": "r²SCAN", "program": "dft", "known_error": "On metals of V to Ni other than oxides and halides in our tests, it told rightly whether a magnet has a net moment or is an antiferromagnet in 82 of 96, made strong magnets' net moments 14% too large on average, and gave moments to 13 of 22 that have no magnetic order. Its competing phases and elements may have used any of our builds. Put on one zero, their energies agreed within 0.13 meV per atom in nine of ten, but about one magnetic run in fifty ended in another state."}, "notes": ["The moments are spins alone, and a site's is that within a sphere whose radius is about 0.4 of its atom's shortest bond.", "Plain r²SCAN's moments in the antiferromagnetic metals that we tested were about right where the measured ones are large, but 1 to 2 μB too high where those are about 2 μB or less. Plain r²SCAN also gives moments, small or large, to many metals that have no magnetic order."], "caution": "Some of these results are doubtful; see the notes after them.", "values": {"magnetic_order": "antiferromagnetic", "kind_of_order_is_decided_in_this_method": false, "net_moment_μB_per_formula_unit": 0.0, "site_moments_μB": {"Ni": [0.2, -0.2]}, "list_of_orders": [{"order": "the ground state's order (spins opposed in all of the Ni–Ni pairs at 2.69 Å)", "energy_meV_per_magnetic_atom": -0.7}, {"order": "parallel spins", "energy_meV_per_magnetic_atom": 0}]}, "structure": {"cell": {"a": 3.809, "c": 4.001}, "sites": [["Mg", "1a", 0, 0, 0], ["Ni", "2e", 0, 0.5, 0.5], ["Rh", "1c", 0.5, 0.5, 0], ["C", "1d", 0.5, 0.5, 0.5]], "relaxed_in": "r²SCAN", "starting_structure": "a calculated one from the Alexandria database"}, "ground_state": {"method": "r²SCAN", "program": "dft", "energy_above_hull_meV_per_atom": 35}, "notes_on_the_results": {"notes": ["By their coarse meshes of k-points, the list's energies can be several meV off.", "The magnetic order is undecided, since the lowest states are too close to rank with confidence. One of them has a net moment of 0.3 μB per formula unit, and the values are for another. Spins are opposed in all of the Ni–Ni pairs at 2.69 Å and in none at 3.81 Å. The spins form alternating (100) layers, 1.9 Å apart. DFT often gives a metal weak moments that the real one lacks, so this one's may not be real.", "This is the lowest state found from seven collinear starts. The list's distances and energies, per Ni, are from rougher runs with fewer k-points, on the structure relaxed from parallel spins. With the two compared states relaxed and with the full k-points, this state lies 1.5 meV per Ni below parallel spins."]}}